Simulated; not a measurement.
{"formula": "K2Tl2IrO6", "space_group": "C2/m", "property": "electric field gradients and quadrupole couplings", "method": {"name": "r²SCAN", "program": "dft", "known_error": "These runs use the DFT code's usual PAW data, as the ground state did."}, "notes": ["The gradients are for atoms at rest. Vzz is the tensor's principal value of largest size. A coupling is the size of eQVzz/h, for the isotope's tabulated quadrupole moment Q (Stone, IAEA, INDC(NDS)-0833, 2021). A site's number counts its element's sites in the structure's order.", "Spin–orbit coupling is left out, which can move the gradients at and beside Tl and Ir. In our tests it moved some heavy elements' by next to nothing, and Bi's in Bi₂Se₃ by over half.", "We haven't compared a gradient at Tl with measurement, so the known error doesn't cover it.", "The gradients are those of the magnetic state, whose order, uneven filling of the orbitals or slight distortion can give a site a gradient or an asymmetry that the structure's symmetry forbids. Where it makes a site's atoms differ, the largest is given. An NQR line leaves out the hyperfine field of that order, which would split it.", "The gradient at Ir depends on how its open d shell is filled, which spin–orbit coupling, left out here, can change. In our tests on four salts of Fe with nearly degenerate d orbitals, the splittings were mostly 1.6 to 3 times too large.", "The remaining notes are on the crystal's structure and ground state.", "Without a U, r²SCAN can turn an insulating oxide or halide with moments into a metal.", "The magnetic orders were compared without spin–orbit coupling, which is strong on Ir, and can change which is lowest.", "r²SCAN can give a metal moments that are too large, or that the real one lacks, and can choose the wrong order."], "caution": "Some of these results are doubtful; see the notes after them.", "values": {"sites": {"K": {"Vzz_1e21_V_per_m2": -3.23, "asymmetry": 0.29, "isotope": "39K", "quadrupole_coupling_size_MHz": 4.71, "highest_NQR_line_MHz": 2.39}, "Tl": {"Vzz_1e21_V_per_m2": 22.8, "asymmetry": 0.0}, "Ir": {"Vzz_1e21_V_per_m2": 12.3, "asymmetry": 0.16, "Vzz_axis": "at 54° to its shortest bond (to O)", "isotope": "191Ir", "quadrupole_coupling_size_MHz": 243, "highest_NQR_line_MHz": 122}, "O1": {"Vzz_1e21_V_per_m2": 5.38, "asymmetry": 0.41, "isotope": "17O", "quadrupole_coupling_size_MHz": 3.33, "highest_NQR_line_MHz": 0.969}, "O2": {"Vzz_1e21_V_per_m2": 5.08, "asymmetry": 0.64, "isotope": "17O", "quadrupole_coupling_size_MHz": 3.14, "highest_NQR_line_MHz": 0.883}}}, "structure": {"cell": {"a": 5.912, "b": 9.949, "c": 6.386, "beta": 108.29}, "sites": [["K", "4g", 0, 0.1721, 0], ["Tl", "4h", 0, 0.3363, 0.5], ["Ir", "2c", 0, 0, 0.5], ["O", "4i", 0.2209, 0, 0.3226], ["O", "8j", 0.2021, 0.1446, 0.6777]], "relaxed_in": "r²SCAN", "starting_structure": "a calculated one from the Alexandria database"}, "ground_state": {"method": "r²SCAN", "program": "dft", "energy_above_hull_meV_per_atom": 0, "magnetic_order": "ferromagnetic", "kind_of_order_is_decided_in_this_method": false}, "notes_on_the_results": {"notes": ["At Ir, a coarser mesh of k-points changes the gradient by 9%.", "By Löwdin's projections in the DFT code, Ir's d orbitals hold 6.86 electrons, and dxy + dx²−y² − (dxz + dyz)/2 − dz² is +0.01, with z along the axis of Vzz. These counts move charge from anions to cations, so they compare only between sites with like neighbours, and to about 0.03 electron. A positive imbalance makes Vzz more positive, but uneven p orbitals, which aren't counted, often outweigh it.", "The gradient at Ir is less sure than the known error says.", "At K, Tl, O1 and O2, a coarser mesh of k-points may change the gradient by up to a quarter, or by 0.04 × 10²¹ V/m² where it is small.", "The remaining notes are on the crystal's structure and ground state.", "The magnetic order is undecided, since the lowest states are too close to rank with confidence.", "The ground state's Fermi level lies about 0.4 eV below a gap of about 0.3 eV, with 1 hole between them for every 11 atoms."]}, "run_times": {"this_property": ["r²SCAN single point with electric field gradients (11 atoms, 1,089 k-points, spin-polarised): 95 s on 16 vCPUs (Intel Xeon).", "r²SCAN single point with electric field gradients on a coarser k-mesh as a check (11 atoms, 567 k-points, spin-polarised): 3.9 min on 4 vCPUs (Intel Xeon).", "r²SCAN single point (11 atoms, 576 k-points, spin-polarised): 79 s on 16 vCPUs (Intel Xeon).", "Together these used 62 vCPU-minutes."]}}